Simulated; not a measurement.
{"material": "GaN with Gd on 33.3% of the cation sites, as a (0001) film at -1% biaxial strain", "series": ["GaN with 16 X on cation sites, in a cell of 48 formula units, as a film at -1% strain: the element X changes", "GaN with n Gd on cation sites, in a cell of 48 formula units, as a film at -1% strain: the number n changes", "GaN with 16 Gd on cation sites, in a cell of 48 formula units, as a film: the strain changes"], "method": "Plane-wave PAW DFT in our DFT code, with static nuclei, in a neutral periodic cell of 48 formula units, Ga32Gd16N48. Structures were searched with the learned potential PET-MAD, which also proposed the steps, and relaxed on r²SCAN+rVV10's forces at the k-point (¼, ¼, ¼). Values in r²SCAN, PBEsol and LDA are each relaxed again in that functional, on its own lattice, and HSE06's are single points on the r²SCAN+rVV10 structures. Energies, gaps and charges are taken on four k-points that include Γ, after a search for lower electronic states, which also tries spin in the main method, and in the others if the gap is narrow. A gap is between the last filled and the first empty level there, a defect's included. The smooth cutoff is centred at 570 eV, or 510 eV in HSE06. The film is a bulk cell with no surfaces, whose plane is held at this strain from the same composition's stress-free wurtzite phase (positive is tensile). Its height is free. The cations are in one fixed quasi-random arrangement. The 4f shell of Gd is held in the core. Coordinations are Hoppe's effective ones, with their weighted bond lengths. The dopants' and vacancies' sites aren't searched again in the reversed state, so it can differ in energy. Uniform reversal is a climbing elastic band on which the columns of atoms along c are held in step. The atoms are otherwise free. A barrier is its top over the starting state. That top wasn't tested for a second unstable direction, so a lower way may lie beside it. The polarisation is half the charge that a reversal moves along c, by Berry phases. Those phases, and the images' and the reversed state's energies, are at (¼, ¼, ¼). The steepest slope is the field along c at which the band's own path would run downhill throughout. Nothing is relaxed in a field, so it only estimates the intrinsic coercive field. Real films switch by nuclei and moving walls, at lower fields. The free path holds no atoms, and its barrier depends on the cell's size. It was searched with PET-MAD, on which its way between the saddles rests. The other methods have only the saddle that is highest in the main one.", "known_errors": ["The checks against measurements give mean differences, for r²SCAN+rVV10 unless another method is named. Our marks were set beforehand. A value's is in brackets, and changes between compositions or stresses have to be within 50% of their size, with 80% going the right way.", "The polarisation, against the remanent one of AlScN, AlBN, AlYN, AlGdN, GaScN and ZnMgO films: 7% off on 15 values (mark 10%); the changes are 37% off; 6 of 6 go the right way. This met our marks.", "The steepest slope of a uniform reversal's energy against its polarisation, in stress-free cells, against alloy films' coercive fields: 4.0 times as large on 9 values (mark 50%). This missed our marks. In clamped AlScN it's 6 times. Films switch by nuclei and moving walls.", "That slope's relative changes, against those of coercive fields: the changes are 39% off; 12 of 14 go the right way. This met our marks.", "Barriers have no measured values. Other dopants weren't checked, nor the effects of vacancies.", "VASP's r²SCAN+rVV10 differs by 1% on 6 barriers (of 228 meV per formula unit on average).", "In undoped crystals, on 24 barriers (of 409 meV per formula unit on average), the differences from the RPA are 3% for r²SCAN+rVV10, 4% for r²SCAN, 8% for PBEsol, 4% for LDA and 2% for HSE06.", "The free path is searched twice, the second time harder, and the lower sound one is kept. ", "Our DFT code warns that the Berry phases' mesh is coarse, but 2×2×4 k-points changed 7 polarisations by 0.2% at most.", "Another quasi-random arrangement of the dopants changed 12 uniform barriers by 4% on average, and 19 meV per formula unit at most."], "starting_state": {"r²SCAN+rVV10": {"a_A": 3.37, "c_A": 5.41, "c_over_a": 1.605, "mean_u": 0.3825, "least_and_most_buckling_of_a_column_A": [0.36, 0.81], "volume_per_cation_site_A3": 26.61, "by_element": {"Ga": {"coordination": 3.9, "bond_A": 1.968, "bader_charge_e": 1.61}, "Gd": {"coordination": 4.0, "bond_A": 2.255, "bader_charge_e": 1.87}, "N": {"coordination": 3.5, "bond_A": 2.015, "bader_charge_e": -1.7}}, "mean_stress_in_the_plane_GPa": -2.3}, "gap_eV": {"r²SCAN+rVV10": 2.12, "HSE06": 2.93}}, "uniform_reversal": {"by the layered hexagonal structure": {"motion": "Each buckled layer flattens, and buckles the other way.", "barrier_meV_per_formula_unit": {"r²SCAN+rVV10": 389.2, "r²SCAN": 372.1, "PBEsol": 365.8, "LDA": 387.6, "HSE06": 381.9}, "polarisation_uC_per_cm2": {"r²SCAN+rVV10": 112.7, "r²SCAN": 112.2, "PBEsol": 112.5, "LDA": 114.7}, "steepest_slope_as_a_field_there_and_back_MV_per_cm": {"r²SCAN+rVV10": [32.9, 34.8], "r²SCAN": [32.5, 32.7], "PBEsol": [30.9, 32.8], "LDA": [32.8, 35.0]}, "reversed_state's_energy_meV_per_formula_unit": {"r²SCAN+rVV10": 1.9, "r²SCAN": 2.2, "PBEsol": 1.7, "LDA": 1.7}, "r²SCAN+rVV10": {"anions'_mean_travel_against_the_cations_A": 1.267, "effective_charge_of_an_anion_over_that_travel_e": -2.95, "images": {"charge_switched_uC_per_cm2": [0.0, 1.7, 9.4, 30.1, 56.9, 85.8, 116.6, 146.1, 174.0, 199.6, 218.3, 224.6, 225.5], "energy_meV_per_formula_unit": [0.0, 4.1, 38.5, 144.9, 276.4, 362.9, 389.4, 360.3, 266.6, 132.2, 32.0, 4.3, 1.9], "largest_force_left_eV_per_A": 0.08}}, "top": {"r²SCAN+rVV10": {"a_A": 3.37, "c_A": 5.534, "c_over_a": 1.642, "mean_u": 0.5042, "least_and_most_buckling_of_a_column_A": [-0.04, 0.02], "volume_per_cation_site_A3": 27.22, "by_element": {"Ga": {"coordination": 3.2, "bond_A": 1.882, "bader_charge_e": 1.6}, "Gd": {"coordination": 4.0, "bond_A": 2.239, "bader_charge_e": 1.89}, "N": {"coordination": 2.7, "bond_A": 1.922, "bader_charge_e": -1.7}}, "mean_stress_in_the_plane_GPa": -11.4}, "gap_eV": {"r²SCAN+rVV10": 1.59, "HSE06": 2.37}}}}, "lowest_free_path_found": {"search": "PET-MAD relaxed 10 paths, towards 1 reversed state. The one that was kept, by its r²SCAN+rVV10 top, began as the route by the layered hexagonal structure, taken by single columns. It has 14 high summits in PET-MAD, of which r²SCAN+rVV10 refined 3.", "barrier_meV_per_formula_unit": {"r²SCAN+rVV10": 50.7, "r²SCAN": 45.6, "PBEsol": 47.5, "LDA": 52.0, "HSE06": 41.8}, "r²SCAN+rVV10": {"barrier_eV_per_cell": 2.43, "barrier_over_the_lowest_uniform_one": 0.13, "columns_at_the_top": {"under a fifth of the way": 14, "on their way": 1, "over four fifths of the way": 9}}, "top": {"r²SCAN+rVV10": {"a_A": 3.37, "c_A": 5.496, "c_over_a": 1.631, "mean_u": 0.4636, "least_and_most_buckling_of_a_column_A": [-0.86, 0.8], "volume_per_cation_site_A3": 27.03, "by_element": {"Ga": {"coordination": 3.9, "bond_A": 1.957, "bader_charge_e": 1.61}, "Gd": {"coordination": 4.1, "bond_A": 2.27, "bader_charge_e": 1.9}, "N": {"coordination": 3.4, "bond_A": 2.003, "bader_charge_e": -1.71}}, "mean_stress_in_the_plane_GPa": -2.9}, "gap_eV": {"r²SCAN+rVV10": 1.91, "HSE06": 2.65}}}, "changes": {"from": "GaN with Gd on 33.3% of the cation sites, as a (0001) film at 0% biaxial strain", "the barrier to uniform reversal by the layered hexagonal structure, in meV per formula unit": {"r²SCAN+rVV10": 35.8, "r²SCAN": 28.2, "PBEsol": 35.4, "LDA": 38.2, "HSE06": 29.4, "methods_agree_on_the_sign": "yes"}, "the barrier on the lowest free path found, in meV per formula unit": {"r²SCAN+rVV10": 1.0, "r²SCAN": 1.6, "PBEsol": -0.3, "LDA": -1.1, "HSE06": 3.0, "methods_agree_on_the_sign": "too close to tell"}, "the polarisation that reverses by the layered hexagonal structure, in μC/cm²": {"r²SCAN+rVV10": 5.0, "r²SCAN": 4.9, "PBEsol": 5.0, "LDA": 5.2, "methods_agree_on_the_sign": "yes"}}, "r²SCAN+rVV10_structure_at_the_top_by_the_layered_hexagonal_structure": {"cell_A": [[10.111, 0.0, 0.0], [0.0, 11.675, 0.0], [0.0, 0.0, 11.068]], "fractional_positions": {"Ga": "0.9979 0.0327 0.9663; 0.1592 0.2554 0.9602; 0.9997 0.1539 0.2671; 0.9871 0.9993 0.4712; 0.1538 0.2561 0.4855; 0.9815 0.1728 0.6693; 0.1498 0.4174 0.7083; 0.0099 0.6894 0.1997; 0.1566 0.9253 0.2546; 0.9771 0.4981 0.4634; 0.9958 0.6681 0.7284; 0.1611 0.9252 0.7008; 0.3315 0.1652 0.2190; 0.4920 0.3923 0.2307; 0.5178 0.2461 0.4871; 0.3369 0.4905 0.9770; 0.5054 0.7257 0.9753; 0.5090 0.9229 0.2384; 0.5147 0.7490 0.4636; 0.5103 0.9100 0.6808; 0.8311 0.2492 0.9928; 0.6701 0.1540 0.2097; 0.6781 0.9969 0.4807; 0.8206 0.2459 0.4409; 0.6827 0.1635 0.7323; 0.8398 0.4161 0.7156; 0.6585 0.5002 0.9857; 0.8378 0.9301 0.2071; 0.6723 0.4990 0.4605; 0.8294 0.7473 0.4711; 0.6906 0.6740 0.7144; 0.8437 0.9218 0.7102", "Gd": "0.1504 0.4003 0.2292; 0.9974 0.4931 0.9623; 0.1844 0.7744 0.9546; 0.1554 0.7483 0.4786; 0.3326 0.0023 0.9999; 0.5024 0.2563 0.9772; 0.3423 0.0197 0.4504; 0.3234 0.1658 0.7223; 0.5200 0.4164 0.7198; 0.3425 0.6577 0.2253; 0.3343 0.4794 0.4771; 0.3463 0.6719 0.7292; 0.6541 0.9903 0.9393; 0.8223 0.4137 0.2206; 0.8424 0.7642 0.9587; 0.6796 0.6733 0.2269", "N": "0.9895 0.9982 0.2588; 0.1703 0.2127 0.2724; 0.9849 0.1662 0.4738; 0.1269 0.4121 0.4418; 0.0034 0.0098 0.6841; 0.1327 0.2628 0.6798; 0.9964 0.1912 0.9683; 0.1877 0.4058 0.0024; 0.9894 0.5345 0.1927; 0.1654 0.7663 0.2292; 0.9693 0.6503 0.5074; 0.1530 0.9340 0.4441; 0.9970 0.4995 0.7412; 0.1519 0.7634 0.7051; 0.0196 0.6717 0.9286; 0.1363 0.9465 0.0167; 0.3428 0.0025 0.2346; 0.4974 0.2343 0.2019; 0.3396 0.2052 0.5084; 0.5366 0.4022 0.5080; 0.3364 0.9747 0.7173; 0.5249 0.2314 0.7614; 0.3092 0.1758 0.9371; 0.5007 0.4374 0.9388; 0.3404 0.4684 0.2632; 0.5042 0.7718 0.2650; 0.3523 0.6686 0.4659; 0.5217 0.9128 0.4900; 0.3116 0.4879 0.6944; 0.5358 0.7485 0.6791; 0.3451 0.6463 0.9920; 0.4705 0.8710 0.9348; 0.6681 0.9930 0.2067; 0.8354 0.2255 0.2444; 0.6614 0.1542 0.4386; 0.8253 0.4105 0.4431; 0.6731 0.0016 0.7172; 0.8248 0.2563 0.6943; 0.6859 0.1605 0.0076; 0.8044 0.4055 0.9980; 0.6294 0.4894 0.2252; 0.8584 0.7759 0.1927; 0.6764 0.6607 0.4445; 0.8327 0.9078 0.5002; 0.7024 0.5180 0.7247; 0.8404 0.7607 0.7426; 0.6648 0.6569 0.9993; 0.8564 0.9480 0.9230"}}, "run_times": ["one route's r²SCAN+rVV10 relaxations and elastic bands in our DFT code, with starts and steps from PET-MAD (96 atoms): 1,504 s on 8 vCPUs (AMD EPYC 9755).", "a search for paths with PET-MAD, and its r²SCAN+rVV10 saddles in our DFT code, 2 runs (96 atoms): 2,159 to 7,614 s each on 16 vCPUs (Intel Xeon 6975P-C, Intel Xeon Platinum 8259CL).", "r²SCAN+rVV10 single points in our DFT code, with a search for lower electronic states and Bader charges (96 atoms): 732 s on 8 vCPUs (AMD EPYC 9755).", "the phases, bands and saddle relaxed again in r²SCAN, in our DFT code, with steps from PET-MAD (96 atoms): 1,260 s on 8 vCPUs (AMD EPYC 9755).", "r²SCAN single points in our DFT code, with a search for lower electronic states (96 atoms): 385 s on 8 vCPUs (AMD EPYC 9755).", "the phases, bands and saddle relaxed again in PBEsol, in our DFT code, with steps from PET-MAD (96 atoms): 508 s on 8 vCPUs (AMD EPYC 9755).", "PBEsol single points in our DFT code, with a search for lower electronic states (96 atoms): 239 s on 8 vCPUs (AMD EPYC 9755).", "the phases, bands and saddle relaxed again in LDA, in our DFT code, with steps from PET-MAD (96 atoms): 680 s on 8 vCPUs (AMD EPYC 9755).", "LDA single points in our DFT code, with a search for lower electronic states (96 atoms): 197 s on 8 vCPUs (AMD EPYC 9755).", "HSE06 single points in our DFT code, with a search for lower electronic states (96 atoms): 34 s on one H100.", "r²SCAN+rVV10 single points in our DFT code, with a search for lower electronic states and Berry phases (96 atoms): 787 s on 8 vCPUs (AMD EPYC 9755).", "r²SCAN single points in our DFT code, with a search for lower electronic states and Berry phases (96 atoms): 634 s on 8 vCPUs (AMD EPYC 9755).", "PBEsol single points in our DFT code, with a search for lower electronic states and Berry phases (96 atoms): 494 s on 8 vCPUs (AMD EPYC 9755).", "LDA single points in our DFT code, with a search for lower electronic states and Berry phases (96 atoms): 459 s on 8 vCPUs (AMD EPYC 9755)."]}